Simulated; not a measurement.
{"formula": "Rh3Cu", "space_group": "C2/m", "property": "plasma frequency and Fermi velocity", "method": {"name": "r²SCAN", "program": "The DFT code and BoltzTraP2 26.3.1", "known_error": "In our tests on 28 metals, its plasma frequencies missed the measured ones by 13% in the median and were mostly too high, most of all in the magnets Fe and FeSn, at 1.7 and 2.6 times the measured."}, "notes": ["BoltzTraP2 interpolated the bands from 8971 irreducible k-points. The sums over the Fermi surface are at 300 K, without spin–orbit coupling. The plasma frequency is Drude's, unscreened. All electrons are taken to have one mean free path λ, which isn't calculated. Correlations that make electrons heavier are left out."], "structure": {"cell": {"a": 8.777, "b": 2.684, "c": 4.583, "beta": 100.43}, "sites": [["Rh", "2a", 0, 0, 0], ["Rh", "4i", 0.2511, 0, 0.7483], ["Cu", "2d", 0, 0.5, 0.5]], "relaxed_in": "r²SCAN", "starting_structure": "a calculated one from the Alexandria database"}, "values": {"plasma_frequency_eV": 5.94, "rms_fermi_velocity_1e5_m_per_s": 4.53, "resistivity_times_mean_free_path_1e-16_ohm_m2": 7.05, "lowest_plasma_frequency_eV": 3.38, "highest_plasma_frequency_eV": 7.14, "resistivity_times_mean_free_path_along_best_axis_1e-16_ohm_m2": 4.99, "resistivity_times_mean_free_path_along_worst_axis_1e-16_ohm_m2": 17.2}, "ground_state": {"method": "r²SCAN", "program": "dft", "energy_above_hull_meV_per_atom": 36, "magnetic_order": "none"}, "notes_on_the_results": {"notes": ["The plasma frequency is 7.14 eV along b, 6.58 at 5° from c and 3.38 at 5° from the normal to the bc plane, with a root mean square of 5.94. On their own k-mesh, these sums have 0.87 states per eV and atom at the Fermi level.", "The resistivity times λ is 4.99 × 10⁻¹⁶ Ω m² along b, 5.98 at 3° from the normal to the ab plane and 17.2 at 3° from a, with a harmonic mean of 7.05."]}, "run_times": {"this_property": ["r²SCAN single point with band energies, 4 runs (4 atoms, 960 k-points): from 21 s (bands at 414 k-points) to 25 s (bands at 320 k-points) on 4 vCPUs (Intel Xeon), summing to 92 s.", "r²SCAN single point with band energies, 9 runs (4 atoms, 960 k-points): from 7 s (bands at 1,495 k-points) to 19 s (bands at 1,496 k-points) on 16 vCPUs (Intel Xeon), summing to 2.0 min.", "BoltzTraP2, band interpolation and Boltzmann transport, 3 runs (4 atoms, 8 bands): from 8 s (414 irreducible k-points) to 51 s (3,007 irreducible k-points) on 4 vCPUs (AMD EPYC), summing to 69 s.", "BoltzTraP2, band interpolation and Boltzmann transport (4 atoms, 8 bands, 8,971 irreducible k-points): 4.3 min on 32 vCPUs (AMD EPYC).", "Together these used 3.0 vCPU-hours."]}}